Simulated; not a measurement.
{"formula": "AgBiP2Se6", "space_group": "R-3", "property": "effective masses", "method": {"name": "r²SCAN+rVV10 without spin–orbit coupling or phonons, as the bare bands' conductivity masses, averaged over each edge's carriers at 300 K", "program": "The DFT code and BoltzTraP2 26.3.1", "known_error": "Without spin–orbit coupling, masses in compounds of Tl, Pb, Bi, Po or At can be far off, and in our tests on two lead chalcogenides were about four times the measured ones or more."}, "notes": ["A carrier's mass is the harmonic mean over directions.", "The distance to the next band is the least at one k-point, among the states within 0.1 eV of the edge.", "Spin–orbit coupling on its heavy atoms can change the masses markedly.", "Coordinates of k are in the reciprocal axes of the conventional cell.", "The remaining notes are on the crystal's structure and ground state.", "r²SCAN+rVV10 puts Cu's and Ag's filled d levels too high, so such a compound's gap is typically 0.6 to 1.1 eV too narrow, and can close.", "With spin–orbit coupling a gap in r²SCAN+rVV10 is usually too narrow, so it needn't be nearer the real one than the gap without."], "caution": "The crystal's structure or ground state is in some doubt; see the notes after the results.", "values": {"electron_mass_mₑ": 0.36, "electron_masses_by_direction_mₑ": {"in the ab plane": 0.26, "along c": 1.3}, "electron_density_of_states_mass_mₑ": 0.4, "effective_density_of_conduction_states_at_300_K_per_cm3": 6.4e+18, "conduction_bottom_at": "Γ", "distance_to_the_next_conduction_band_eV": 0.16, "hole_mass_mₑ": 1.9, "hole_masses_by_direction_mₑ": {"in the ab plane": 2.6, "along c": 1.3}, "hole_density_of_states_mass_mₑ": 5.4, "effective_density_of_valence_states_at_300_K_per_cm3": 3.1e+20, "valence_top_at": "near k = (0.03, 0.13, 0)", "distance_to_the_next_valence_band_eV": 0.07}, "structure": {"cell": {"a": 6.665, "c": 40.044}, "sites": [["Ag", "6c", 0, 0, 0.0932], ["Bi", "6c", 0, 0, 0.4125], ["P", "6c", 0, 0, 0.2223], ["P", "6c", 0, 0, 0.2789], ["Se", "18f", 0.0009, 0.3746, 0.6274], ["Se", "18f", 0.0113, 0.6475, 0.8716]], "relaxed_in": "r²SCAN+rVV10", "starting_structure": "a measured one from the Crystallography Open Database"}, "ground_state": {"method": "r²SCAN+rVV10", "program": "dft", "energy_above_hull_meV_per_atom": 0, "magnetic_order": "none"}, "notes_on_the_results": {"notes": ["The remaining notes are on the crystal's structure and ground state.", "The ground state's band edges weren't searched for again with spin–orbit coupling, so its gap with that may be too wide."]}, "run_times": {"this_property": ["r²SCAN+rVV10 single point with band energies, 6 runs (20 atoms, 25 k-points): from 8 s (bands at 18 k-points) to 60 s (bands at 320 k-points) on 16 vCPUs (AMD EPYC), summing to 4.4 min.", "r²SCAN+rVV10 single point with band energies (20 atoms, 25 k-points, bands at 1 k-point): 13 s on 4 vCPUs (AMD EPYC).", "BoltzTraP2, band interpolation and Boltzmann transport (20 atoms, 7 bands, 590 irreducible k-points): 14 s on 4 vCPUs (AMD EPYC).", "Together these used 72 vCPU-minutes."]}}